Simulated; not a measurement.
{"formula": "BaCu2CrS4", "space_group": "I222", "property": "magnetocrystalline anisotropy and orbital moments", "method": {"name": "r²SCAN with spin–orbit coupling, in the projected form, by second variation", "program": "dft", "known_error": "Our tests hardly cover such a crystal, and so don't give its error. r²SCAN has no unique form for spins that can tilt. On 60 random magnets with small cells, in the DFT code but with older PAW data and coarser k-meshes, the spin–orbit part in its multicollinear form, which we trust less, differed from the projected form's by a median of 21%, and had the other sign for 6. In the projected form, second variation came within 10% of self-consistent runs for 56 of the 58 of those that had both."}, "notes": ["The anisotropy is for 0 K, and includes the dipolar energy. We haven't tested the orbital moments against measurements.", "The remaining notes are on the crystal's structure and ground state.", "r²SCAN can choose the wrong magnetic order, or give one to a crystal that really has none."], "caution": "Some of these results are doubtful; see the notes after them.", "structure": {"cell": {"a": 6.002, "b": 7.379, "c": 8.155}, "sites": [["Ba", "2a", 0, 0, 0], ["Cu", "4j", 0, 0.5, 0.153], ["Cr", "2c", 0, 0, 0.5], ["S", "8k", 0.2066, 0.1713, 0.3378]], "relaxed_in": "r²SCAN", "starting_structure": "a calculated one from the Alexandria database"}, "values": {"anisotropy_constant_MJ_per_m3": 0.039, "anisotropy_energy_meV_per_magnetic_atom": 0.043, "easy_axis": "[0.12 0 1]", "hard_axis": "[1 0 −0.07]", "direction_is_clear_of_the_known_error": false, "orbital_moments_μB": {"spins along [0.12 0 1]": {"Cr": -0.021}, "spins along b": {"Cr": -0.02}}}, "ground_state": {"method": "r²SCAN", "program": "dft", "energy_above_hull_meV_per_atom": 123, "magnetic_order": "antiferromagnetic"}, "notes_on_the_results": {"notes": ["In the calculated order, spins are opposed in all of the Cr–Cr pairs at 6.00 Å and in half at 6.26 Å. The real crystal's pattern can be another.", "These values may be far off, even in sign, since it is an insulator whose Cr has 2 of one spin's d orbitals, and none of the other's, over 80% full.", "Spin–orbit coupling is added to the collinear state by second variation. In r²SCAN the spin moments within atomic spheres are Cr ±1.95, S ±0.04 μB. Without spin–orbit coupling, and on a rough k-mesh, the gap is about 0.7 eV.", "The easiest direction comes out as [0.12 0 1]. Spins along b cost 0.043 meV per magnetic atom more, and along [1 0 −0.07], the hardest, 0.062. The barrier between the first two is K = 0.0385 MJ/m³, to within about 0.0001 from the k-points and their smearing. K is less than semilocal functionals usually miss by in an insulator, so which direction is easier isn't settled. The order has less symmetry than the crystal, and this is for the domain whose spins are reversed by the shortest step along [1 1 −1] and kept by that along [111].", "In meV per magnetic atom, the energy along b less that along [0.12 0 1] is made of +0.044 from spin–orbit coupling in second variation and −0.001 from the dipolar fields between the atoms (without a sample's shape). Half the change in each element's spin–orbit energy is Ba −0.002, Cu +0.016, Cr +0.019, S +0.011. That splits what two elements cause together equally between them, and would add up to the first part if second order were exact.", "Orbital moments are means over a site's atoms, projected on orthogonalised (Löwdin) atomic orbitals, in second variation, and positive where parallel to the atom's spin.", "The dipolar part is summed over the spin density of the run without spin–orbit coupling. It leaves out each atom's field on itself, taking an atom to be all the points that lie nearest to it. With touching spheres as the atoms, it would be −0.002 meV per magnetic atom, in place of −0.001.", "In its projected form, r²SCAN sees the spin density only along the direction that is being tested, so a tilt of the spins away from that direction has no exchange field.", "The finest k-mesh has 384 points, with a smearing of 0.05 eV. The directions are compared by their free energies at that smearing. The PAW data and the cutoff, of 528 eV, are the defaults of the DFT code.", "The remaining notes are on the crystal's structure and ground state.", "Without a U, the gap in r²SCAN of a compound with moments on an open d shell can be several times too narrow."]}, "run_times": {"this_property": ["r²SCAN single point (16 atoms, 48 k-points, spin-polarised): 44 s on 4 vCPUs (Intel Xeon).", "NumPy and SciPy, dipolar sum over the spin density: 22 s on 4 vCPUs (Intel Xeon).", "r²SCAN single point with force-theorem magnetic anisotropy, continued from the converged state (16 atoms, 48 k-points, 384-point k-mesh for the non-self-consistent bands, spin-polarised): 7.9 min on 4 vCPUs (Intel Xeon).", "Together these used 36 vCPU-minutes."]}}